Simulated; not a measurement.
{"formula": "AcHS", "space_group": "P6_3/mmc", "property": "Bader charges", "method": {"name": "r²SCAN, with Bader's analysis of the density", "program": "our DFT code", "known_error": "In our tests on over 100 crystals, our DFT code's and VASP's mean charges of an element differed by 0.01 e in the median, and by about 0.3 e at most, in perchlorates, where our DFT code's match a calculation with all the electrons."}, "notes": ["A Bader charge is not an oxidation state: in a salt it's usually smaller, and in an alloy it also counts how the atoms share the space.", "Our own script averages the atoms' charges, and gives any maximum of the density on a bond between two like atoms of a non-metal or metalloid to those atoms.", "The values leave out spin–orbit coupling.", "The remaining notes are on the crystal's structure and ground state.", "The gap in r²SCAN is typically 20 to 30% too narrow, by our tests."], "values": {"mean_charges_e": {"Ac": 2.05, "H": -0.67, "S": -1.39}, "mean_basin_volumes_Å3": {"Ac": 23.3, "H": 9.2, "S": 28.6}}, "structure": {"cell": {"a": 4.233, "c": 7.865}, "sites": [["Ac", "2c", "1/3", "2/3", 0.25], ["H", "2d", "1/3", "2/3", 0.75], ["S", "2a", 0, 0, 0]], "relaxed_in": "r²SCAN", "starting_structure": "a calculated one from the Alexandria database"}, "ground_state": {"method": "r²SCAN", "program": "our DFT code", "energy_above_hull_meV_per_atom": 0, "magnetic_order": "none"}, "run_times": {"this_property": ["Our DFT code, r²SCAN single point with Bader charges (6 atoms, 405 k-points): 9 s on 4 vCPUs (Intel Xeon)."]}}